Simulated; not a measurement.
{"property": "core-level binding energies and their shifts (XPS)", "surface": "bare TiN(100)", "species": "What this step leaves on the surface.", "step": "Further dissociation, on bare TiN(100): first SiH₃(NiPr₂) dissociates at its bond to NiPr₂; and in this step the fragment gives H to the face", "equation": "SiH₃* → SiH₂* + H*", "notation": "A star marks what is bound to the surface. NiPr₂ is diisopropylamido.", "molecules": ["SiH₃(NiPr₂), (diisopropylamino)silane (DIPAS)"], "structure_from": "r²SCAN+rVV10 in our DFT code relaxed it, after a search with a learned potential. In that functional the step's energy is +0.43 eV, where a negative one is downhill. That doesn't show that the step occurs, and the product may have lower forms.", "series": ["Core levels after a step on several surfaces: first SiH₃(NiPr₂) dissociates at its bond to NiPr₂; and in this step the fragment gives H to the face, changing the surface"], "slab": "The slab was cut from the bulk crystal, with 4 atomic layers. The lowest 2 are held at the bulk's places. Here its cell has 52 Ti, 53 N, Si, 17 H and 6 C in all, on 1.16 nm², which makes 0.86 of the added species per nm².", "definition": "A binding energy is the energy that takes one electron out of that atom's core shell, with the other electrons relaxed and the nuclei held, as in the main line of an X-ray photoelectron spectrum (XPS). It counts from the Fermi level. For a shift from a gas, the clean face's work function is added. A shift is this line less the other, so that a positive one is a higher binding energy. Its initial-state part is the change in the depth of the shell's Kohn–Sham level without a hole, and its final-state part is the rest, which is negative where the hole is better screened. Satellites, multiplets and vibrations are left out.", "method": "Plane-wave PAW DFT in VASP 6.6.1, in r²SCAN, RPBE and PBEsol, all on that one structure, with a cutoff of 450 eV, real-space projectors, Gaussian smearing of 0.15 eV, a Γ-centred 3×3 mesh, and the Coulomb kernel cut off across the vacuum. The PAW files are Ti_sv, N_GW, Si_GW, H and C. Each energy is the difference of two self-consistent total energies, with and without the hole (ΔSCF). The hole is spherical and has no spin, and the rest of the core is frozen. The runs have no spin. The electron goes to the Fermi level. Our own classical correction, for a charge and its mirror image with the calculated dipole, takes out the repulsion of the hole's periodic images. Charges are Bader's, from critic2, and count the hole's own. They're only a rough guide to a shift, since a hole makes its atom's basin swell, and the border between two atoms of one element moves easily. So a species' gain of Bader electrons overstates what the hole draws from the slab, most of all where its atom is bonded to the surface. A bond here is a distance within about 0.4 Å of the sum of two covalent radii. For H that is 0.3 Å, so a line's fragment may be named without an H that bridges to the surface.", "scale": "The calculation gives only differences, so each functional is made to match one measured line of each element, which no shift depends on: Si 2p3/2 at 107.1 eV in SiH4 gas (our estimate from the 107.3 eV that Ozaki et al., 2016 give for Si 2p, which we take for the doublet's centre); N 1s at 405.52 eV in NH3 gas (as given by Jana and Herbert, 2023); C 1s at 290.84 eV in CH4 gas (as given by Wang and Chong, 2025); Ti 2p3/2 at 453.8 eV from the Fermi level in titanium (as given by the X-Ray Data Booklet).", "known_errors": "Our lab check was on faces of metals, clean and with atoms or small molecules. r²SCAN missed 19 measured shifts of the substrate's own top atoms by 0.07 eV on average, or 20% of their mean size (RPBE by 0.06 eV and PBEsol by 0.06 eV), and by 0.1 at most, and had the right sign in 15 of the 15 of 0.2 eV or more. It missed 34 binding energies by 0.20 eV on average, or 0.05% (RPBE by 0.26 eV and PBEsol by 0.27 eV), and by 0.7 at most. In a change of those from one species or surface to another it missed by 0.29 eV, or 23% of the changes' mean size. That met our own marks. It had no case like this one, with such a species on this sort of substrate, so these values' errors may be larger. The scale of Ti is set in a metallic crystal, and carries over to other materials less well. On such scales r²SCAN's binding energies of gases were off from measurements by -0.1 to +0.1 eV for Sn, -1.2 to -0.3 eV for Ti, -1.1 to -0.3 eV for Cr, +0.3 to +0.4 eV for Fe and +0.2 to +0.9 eV for Co (at most 0.3%), and no other element was tested. A distance between such a line and another element's has that error too, and shifts between like compounds should be surer. On the molecules by which we chose the PAW files, r²SCAN's shifts differed on average from those of all-electron PySCF, whose whole core relaxes, by 0.18 eV for Si (7%; 6 molecules; 0.11 eV in the final-state part alone), 0.04 eV for N (1%; 8 molecules; 0.02 eV in the final-state part alone), 0.05 eV for C (1%; 10 molecules; 0.03 eV in the final-state part alone) and 0.09 eV for Ti (3%; 3 molecules; 0.10 eV in the final-state part alone). In tests on Al, Cu or Ru, a line moved by 0.02 eV on average and 0.07 at most with the holes twice as far apart, at the same coverage (6 holes, in PBEsol); by 0.01 eV on average and 0.02 at most with a finer k-mesh (6 holes, in PBEsol); by 0.04 eV on average and 0.14 at most with a cutoff of 600 eV and exact projectors (6 holes, in r²SCAN). At the top of a tall species the holes' distance moved one by 0.11 eV. No thicker slab of a metal was tested. No shift of a surface species from a free molecule was checked against measurements, and such a one also has the error of the face's vacuum level. The lines are for this coverage, and include the field of the species in the other cells. In three PBEsol tests outside metals, a quarter of the coverage moved a line by 0.14 to 0.37 eV, or 14 to 27% of the species' change to the vacuum level. A line also depends on its structure: bonds 0.02 Å shorter moved one molecule's Hf 4f by 0.22 eV.", "substrate": {"about": "Its own lines are of a hole in a supercell of 128 atoms of the bulk crystal, at the slab's calculated lattice. The scales' crystals have lattices of their own, so even a pure metal's line can differ a little from the one that sets its scale.", "binding_energy_eV": {"Ti 2p3/2": {"r²SCAN": 454.73, "RPBE": 454.75, "PBEsol": 454.76}, "N 1s": {"r²SCAN": 397.22, "RPBE": 397.22, "PBEsol": 397.43}}, "clean_face's_work_function_eV": {"r²SCAN": 2.71, "RPBE": 2.63, "PBEsol": 2.91}, "work_function_with_the_species_in_r²SCAN_eV": 3.3}, "lines": [{"line": "Si 2p3/2", "atom": "Si1", "which_is": "Si in SiH2, bonded to 2 H, and to N of the surface", "atoms_like_it_with_itself": 1, "bond_lengths_ang": {"H": [1.59, 1.59], "surface N": [1.81]}, "height_over_the_clean_face's_outermost_heavy_atom_ang": 1.8, "binding_energy_eV": {"r²SCAN": 100.5, "RPBE": 100.46, "PBEsol": 100.53}, "shifts": [{"from": "free SiH3(NiPr2)'s Si bonded to 3 H and N", "eV": {"r²SCAN": -3.21, "RPBE": -3.27, "PBEsol": -2.95}, "initial-state_part_in_r²SCAN_eV": -0.23, "final-state_part_in_r²SCAN_eV": -2.98}], "in_r²SCAN": {"bader_charge_without_and_with_the_hole_e": [1.47, 0.98], "species'_gain_of_bader_electrons_with_the_hole": 0.91, "correction_for_the_hole's_images_already_included_eV": 0.0}}, {"line": "N 1s", "atom": "N2", "which_is": "N in C6H14N, bonded to 2 C, and to Ti of the surface", "atoms_like_it_with_itself": 1, "bond_lengths_ang": {"C": [1.47, 1.47], "surface Ti": [1.94]}, "height_over_the_clean_face's_outermost_heavy_atom_ang": 2.2, "binding_energy_eV": {"r²SCAN": 397.62, "RPBE": 397.59, "PBEsol": 397.72}, "shifts": [{"from": "the substrate's own line", "eV": {"r²SCAN": 0.4, "RPBE": 0.37, "PBEsol": 0.28}, "initial-state_part_in_r²SCAN_eV": -0.4, "final-state_part_in_r²SCAN_eV": 0.8}, {"from": "free SiH3(NiPr2)'s N bonded to 2 C and Si", "eV": {"r²SCAN": -3.3, "RPBE": -3.37, "PBEsol": -3.18}, "initial-state_part_in_r²SCAN_eV": -0.65, "final-state_part_in_r²SCAN_eV": -2.65}], "in_r²SCAN": {"bader_charge_without_and_with_the_hole_e": [-1.2, -1.17], "species'_gain_of_bader_electrons_with_the_hole": 0.56, "correction_for_the_hole's_images_already_included_eV": -0.04}}, {"line": "C 1s", "atom": "C3", "which_is": "C in C6H14N, bonded to H, N and 2 C", "atoms_like_it_with_itself": 2, "bond_lengths_ang": {"H": [1.1], "N": [1.47], "C": [1.53, 1.53]}, "height_over_the_clean_face's_outermost_heavy_atom_ang": 3.1, "doubt": "With a hole in every cell the work function is under 2 eV, so the species probably draws too many electrons. In one such test, putting the holes twice as far apart cut those by 30%, and the line by 0.11 eV.", "binding_energy_eV": {"r²SCAN": 286.29, "RPBE": 286.21, "PBEsol": 286.21}, "shifts": [{"from": "free SiH3(NiPr2)'s C bonded to H, N and 2 C", "eV": {"r²SCAN": -2.36, "RPBE": -2.45, "PBEsol": -2.31}, "initial-state_part_in_r²SCAN_eV": -0.57, "final-state_part_in_r²SCAN_eV": -1.79}], "in_r²SCAN": {"bader_charge_without_and_with_the_hole_e": [0.4, -0.69], "species'_gain_of_bader_electrons_with_the_hole": 0.46, "range_of_the_like_atoms'_initial-state_shifts_from_this_one_eV": [0.0, 0.06], "correction_for_the_hole's_images_already_included_eV": -0.09}}, {"line": "C 1s", "atom": "C4", "which_is": "C in C6H14N, bonded to 3 H and C", "atoms_like_it_with_itself": 4, "bond_lengths_ang": {"H": [1.09, 1.09, 1.09], "C": [1.53]}, "height_over_the_clean_face's_outermost_heavy_atom_ang": 3.5, "doubt": "With a hole in every cell the work function is under 2 eV, so the species probably draws too many electrons. In one such test, putting the holes twice as far apart cut those by 30%, and the line by 0.11 eV.", "binding_energy_eV": {"r²SCAN": 285.5, "RPBE": 285.48, "PBEsol": 285.38}, "shifts": [{"from": "free SiH3(NiPr2)'s C bonded to 3 H and C", "eV": {"r²SCAN": -2.1, "RPBE": -2.16, "PBEsol": -2.05}, "initial-state_part_in_r²SCAN_eV": -0.45, "final-state_part_in_r²SCAN_eV": -1.65}], "in_r²SCAN": {"bader_charge_without_and_with_the_hole_e": [0.02, -1.08], "species'_gain_of_bader_electrons_with_the_hole": 0.47, "range_of_the_like_atoms'_initial-state_shifts_from_this_one_eV": [-0.23, 0.07], "correction_for_the_hole's_images_already_included_eV": -0.12}}, {"line": "Ti 2p3/2", "atom": "Ti5", "which_is": "surface Ti bonded to 5 N, and to N of the species", "atoms_like_it_with_itself": 1, "bond_lengths_ang": {"N": [2.09, 2.11, 2.16, 2.17, 2.4], "species N": [1.94]}, "height_over_the_clean_face's_outermost_heavy_atom_ang": 0.3, "binding_energy_eV": {"r²SCAN": 455.32, "RPBE": 455.24, "PBEsol": 455.21}, "shifts": [{"from": "the substrate's own line", "eV": {"r²SCAN": 0.59, "RPBE": 0.49, "PBEsol": 0.45}, "initial-state_part_in_r²SCAN_eV": 0.53, "final-state_part_in_r²SCAN_eV": 0.06}], "in_r²SCAN": {"bader_charge_without_and_with_the_hole_e": [1.97, 1.6], "correction_for_the_hole's_images_already_included_eV": 0.0}}, {"line": "N 1s", "atom": "N6", "which_is": "surface N bonded to 5 Ti, and to Si of the species", "atoms_like_it_with_itself": 1, "bond_lengths_ang": {"Ti": [2.14, 2.19, 2.19, 2.22, 2.24], "species Si": [1.81]}, "height_over_the_clean_face's_outermost_heavy_atom_ang": 0.0, "binding_energy_eV": {"r²SCAN": 397.51, "RPBE": 397.48, "PBEsol": 397.69}, "shifts": [{"from": "the substrate's own line", "eV": {"r²SCAN": 0.3, "RPBE": 0.26, "PBEsol": 0.25}, "initial-state_part_in_r²SCAN_eV": 0.15, "final-state_part_in_r²SCAN_eV": 0.15}], "in_r²SCAN": {"bader_charge_without_and_with_the_hole_e": [-2.03, -1.65], "correction_for_the_hole's_images_already_included_eV": 0.0}}, {"line": "Ti 2p3/2", "atom": "Ti7", "which_is": "surface Ti bonded to H and 5 N", "atoms_like_it_with_itself": 3, "bond_lengths_ang": {"H": [2.03], "N": [2.04, 2.04, 2.13, 2.13, 2.19]}, "height_over_the_clean_face's_outermost_heavy_atom_ang": -0.1, "binding_energy_eV": {"r²SCAN": 454.8, "RPBE": 454.8, "PBEsol": 454.79}, "shifts": [{"from": "the substrate's own line", "eV": {"r²SCAN": 0.08, "RPBE": 0.05, "PBEsol": 0.03}, "initial-state_part_in_r²SCAN_eV": 0.14, "final-state_part_in_r²SCAN_eV": -0.06}], "in_r²SCAN": {"bader_charge_without_and_with_the_hole_e": [1.82, 1.44], "correction_for_the_hole's_images_already_included_eV": 0.0}}], "agreement_of_the_functionals": {"shifts_whose_sign_they_agree_on": 7, "shifts_whose_sign_they_disagree_on": 0, "other_shifts_within_0.1_eV_of_zero_in_one_or_more": 1, "their_mean_span": "0.14 eV, or 9% of the shifts' mean size"}, "clean_face's_top_atoms'_binding_energies_in_r²SCAN_eV": ["N bonded to 5 Ti, 0.0 Å deep: 396.83", "Ti bonded to 5 N, 0.2 Å deep: 454.80", "N bonded to 6 Ti, 2.2 Å deep: 397.44", "Ti bonded to 6 N, 2.2 Å deep: 454.55"], "structure": {"about": "In Å, with z along the outward normal. The atoms with lines are numbered, and the rest of the species and the slab's nearest atoms follow.", "cell_ang": [[10.77, 0.0, 0.0], [0.0, 10.77, 0.0], [0.0, 0.0, 22.0]], "atoms": ["Si1 0.00 0.00 0.00", "N2 -3.24 3.96 0.39", "C3 -3.01 5.09 1.31", "C4 -5.17 2.95 1.66", "Ti5 -3.08 3.88 -1.54", "N6 -0.11 0.11 -1.80", "Ti7 0.31 -2.03 -1.91", "H 1.54 0.38 0.09", "H 0.28 -1.56 0.06", "C -3.78 2.77 1.06", "C -2.81 2.16 2.08", "C -1.73 5.87 1.01", "C -4.19 6.07 1.39", "H -5.14 3.58 2.55", "H -5.86 3.40 0.95", "H -5.57 1.98 1.96", "H -3.87 2.00 0.27", "H -2.74 2.77 2.98", "H -1.81 2.05 1.64", "H -3.16 1.17 2.38", "H -2.88 4.67 2.31", "H -1.91 6.64 0.23", "H -0.90 5.22 0.72", "H -1.42 6.45 1.88", "H -4.33 6.57 0.43", "H -5.13 5.57 1.65", "H -4.00 6.84 2.14", "N 0.29 -1.96 -3.96", "N 0.71 -4.03 -1.82", "Ti 2.03 0.53 -1.91", "N -3.44 5.92 -1.86", "N -5.11 3.43 -1.87", "N 2.38 -1.55 -1.85", "N -1.79 -2.36 -1.82", "Ti -0.12 0.12 -3.94", "N -0.97 4.26 -1.84", "N -2.61 1.79 -1.85", "Ti -2.28 -0.31 -1.95", "Ti -0.57 2.29 -1.94", "H 1.16 4.66 0.02", "Ti -1.37 6.31 -1.93", "N -3.02 3.85 -3.94", "Ti -4.70 1.38 -1.97", "Ti -3.86 -2.78 -1.97", "Ti -5.51 5.50 -1.97", "Ti 0.70 -4.05 -3.96", "Ti -1.76 -2.37 -3.95", "N 4.85 -3.20 -1.82", "Ti 2.34 -1.54 -3.97", "N 1.53 2.60 -1.84", "Ti 2.79 -3.62 -1.96"]}, "run_times": ["the ground state of a slab in VASP, in PBEsol and then RPBE and then r²SCAN (129 atoms): 3,115 s on 16 vCPUs (AMD EPYC).", "a core hole of a slab in VASP, in PBEsol and then RPBE and then r²SCAN, 7 runs (129 atoms): 2,865 to 5,415 s each on 16 vCPUs (AMD EPYC, Intel Xeon)."]}